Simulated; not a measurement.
{"series": "Hf0.5Zr0.5O2 with n Mg on cation sites and n W on cation sites, in a cell of 32 formula units, stress-free", "what_changes": "the number n", "about": "These values are gathered from the members' own records, and the series may have further members that aren't given here. A pair of members is compared in the methods that have both. The methods disagree on it if two put it in opposite orders, each by more than any stated margin, and it's otherwise too close to tell if one is within that margin. Signs are counted likewise. A percentage is null where the mean size is within the margin. Agreement between methods doesn't show that they're right.", "quantities": [{"quantity": "the monoclinic (P2₁/c) phase's energy over the polar phase's, in meV per formula unit", "methods_and_checks": ["DFT, from structures that the learned potential PET-MAD proposed. Each semilocal functional has its own relaxations, and any other method is a single point on those of r²SCAN+rVV10. The nearest checks against measurements follow, for r²SCAN+rVV10. The tetragonal phase's energy over the monoclinic's at 0 K, against the heats of that change in hot HfO2 and ZrO2: 28% too high on 2 values (mark 30%); the change is 98% off. This missed our marks. Whether the dopants with which one lab found a high remanent polarisation (Y, La, Sr, Ba, Nd, Sm and Er) favour polar over monoclinic HfO2, at 6.25%, more than those with a low one (Al, Ga, In, Mg, Co and Ni): 42 of 42 pairs go the right way. This met our marks. The order within either group wasn't tested. Which way HfO2's phases move with more Y, Sr, Ba, Mg or Ce, against experiment: 5 of 6 go the right way. This met our marks. The wrong one is Mg's."], "members": [{"member": "n = 0 (Hf16Zr16O64)", "r²SCAN+rVV10": -38.9, "r²SCAN": -55.7, "PBEsol": -56.4, "LDA": -44.2, "HSE06": -65.6}, {"member": "n = 1 (Hf15Zr15MgWO64)", "r²SCAN+rVV10": -36.6, "r²SCAN": -52.5, "PBEsol": -53.5, "LDA": -41.9, "HSE06": -62.2}, {"member": "n = 2 (Hf14Zr14Mg2W2O64)", "r²SCAN+rVV10": -32.9, "r²SCAN": -48.6, "PBEsol": -49.9, "LDA": -38.3, "HSE06": -58.8}], "agreement": {"margin": 2.0, "all methods": {"on_each_member's_sign": {"agree": 3, "disagree": 0}, "on_each_pair's_order": {"agree": 3, "disagree": 0}}, "r²SCAN against r²SCAN+rVV10": {"on_each_member's_sign": {"agree": 3, "disagree": 0}, "on_each_pair's_order": {"agree": 3, "disagree": 0}, "mean_difference": -16.1, "mean_absolute_difference_as_percent_of_the_mean_size": 44.6, "mean_absolute_difference_in_changes_between_members_as_percent_of_their_mean_size": 18.3}, "PBEsol against r²SCAN+rVV10": {"on_each_member's_sign": {"agree": 3, "disagree": 0}, "on_each_pair's_order": {"agree": 3, "disagree": 0}, "mean_difference": -17.1, "mean_absolute_difference_as_percent_of_the_mean_size": 47.4, "mean_absolute_difference_in_changes_between_members_as_percent_of_their_mean_size": 10.0}, "LDA against r²SCAN+rVV10": {"on_each_member's_sign": {"agree": 3, "disagree": 0}, "on_each_pair's_order": {"agree": 3, "disagree": 0}, "mean_difference": -5.33, "mean_absolute_difference_as_percent_of_the_mean_size": 14.8, "mean_absolute_difference_in_changes_between_members_as_percent_of_their_mean_size": 1.7}, "HSE06 against r²SCAN+rVV10": {"on_each_member's_sign": {"agree": 3, "disagree": 0}, "on_each_pair's_order": {"agree": 3, "disagree": 0}, "mean_difference": -26.1, "mean_absolute_difference_as_percent_of_the_mean_size": 72.1, "mean_absolute_difference_in_changes_between_members_as_percent_of_their_mean_size": 18.3}}}, {"quantity": "the tetragonal (P4₂/nmc) phase's energy over the polar phase's, in meV per formula unit", "methods_and_checks": ["DFT, from structures that the learned potential PET-MAD proposed. Each semilocal functional has its own relaxations, and any other method is a single point on those of r²SCAN+rVV10. The nearest checks against measurements follow, for r²SCAN+rVV10. The tetragonal phase's energy over the monoclinic's at 0 K, against the heats of that change in hot HfO2 and ZrO2: 28% too high on 2 values (mark 30%); the change is 98% off. This missed our marks. Whether the dopants with which one lab found a high remanent polarisation (Y, La, Sr, Ba, Nd, Sm and Er) favour polar over monoclinic HfO2, at 6.25%, more than those with a low one (Al, Ga, In, Mg, Co and Ni): 42 of 42 pairs go the right way. This met our marks. The order within either group wasn't tested. Which way HfO2's phases move with more Y, Sr, Ba, Mg or Ce, against experiment: 5 of 6 go the right way. This met our marks. The wrong one is Mg's."], "members": [{"member": "n = 0 (Hf16Zr16O64)", "r²SCAN+rVV10": 53.9, "r²SCAN": 56.4, "PBEsol": 50.5, "LDA": 39.2, "HSE06": 54.2}, {"member": "n = 1 (Hf15Zr15MgWO64)", "note": "Its own record lists a doubt. In r²SCAN, the tetragonal phase relaxed to a structure nearer to the polar phase. In PBEsol, the tetragonal phase relaxed to a structure nearer to the polar phase.", "r²SCAN+rVV10": 40.3, "LDA": 31.0, "HSE06": 37.7}, {"member": "n = 2 (Hf14Zr14Mg2W2O64)", "note": "Its own record lists a doubt. The cell that is listed as tetragonal is so only on average. It has distorted with the cell's own period, and only 57% of the Hf and Zr that could have eight bonds keep them. An undistorted tetragonal phase would lie higher.", "r²SCAN+rVV10": 25.5, "r²SCAN": 20.4, "PBEsol": 25.3, "LDA": 27.1, "HSE06": 15.2}], "agreement": {"margin": 2.0, "all methods": {"on_each_member's_sign": {"agree": 3, "disagree": 0}, "on_each_pair's_order": {"agree": 3, "disagree": 0}}, "LDA against r²SCAN+rVV10": {"on_each_member's_sign": {"agree": 3, "disagree": 0}, "on_each_pair's_order": {"agree": 3, "disagree": 0}, "mean_difference": -7.47, "mean_absolute_difference_as_percent_of_the_mean_size": 21.4, "mean_absolute_difference_in_changes_between_members_as_percent_of_their_mean_size": 57.4}, "HSE06 against r²SCAN+rVV10": {"on_each_member's_sign": {"agree": 3, "disagree": 0}, "on_each_pair's_order": {"agree": 3, "disagree": 0}, "mean_difference": -4.2, "mean_absolute_difference_as_percent_of_the_mean_size": 11.0, "mean_absolute_difference_in_changes_between_members_as_percent_of_their_mean_size": 37.3}, "r²SCAN against r²SCAN+rVV10": {"on_each_member's_sign": {"agree": 2, "disagree": 0}, "on_each_pair's_order": {"agree": 1, "disagree": 0}, "mean_difference": -1.3, "mean_absolute_difference_as_percent_of_the_mean_size": 9.6, "mean_absolute_difference_in_changes_between_members_as_percent_of_their_mean_size": 26.8}, "PBEsol against r²SCAN+rVV10": {"on_each_member's_sign": {"agree": 2, "disagree": 0}, "on_each_pair's_order": {"agree": 1, "disagree": 0}, "mean_difference": -1.8, "mean_absolute_difference_as_percent_of_the_mean_size": 4.5, "mean_absolute_difference_in_changes_between_members_as_percent_of_their_mean_size": 11.3}}}, {"quantity": "the polar phase's gap, in eV", "methods_and_checks": ["DFT, from structures that the learned potential PET-MAD proposed. Each semilocal functional has its own relaxations, and any other method is a single point on those of r²SCAN+rVV10. The gap counts a defect's level. The nearest checks against measurements follow. The HSE06 gap, against a film of Hf0.5Zr0.5O2: 6% too high on 1 value (mark 10%). This met our marks."], "members": [{"member": "n = 0 (Hf16Zr16O64)", "r²SCAN+rVV10": 4.58, "r²SCAN": 4.58, "PBEsol": 4.03, "LDA": 4.05, "HSE06": 5.72}, {"member": "n = 1 (Hf15Zr15MgWO64)", "r²SCAN+rVV10": 2.81, "r²SCAN": 2.86, "PBEsol": 2.47, "LDA": 2.43, "HSE06": 3.85}, {"member": "n = 2 (Hf14Zr14Mg2W2O64)", "r²SCAN+rVV10": 2.92, "r²SCAN": 2.96, "PBEsol": 2.57, "LDA": 2.54, "HSE06": 3.98}], "agreement": {"margin": 0.03, "all methods": {"on_each_member's_sign": {"agree": 3, "disagree": 0}, "on_each_pair's_order": {"agree": 3, "disagree": 0}}, "r²SCAN against r²SCAN+rVV10": {"on_each_member's_sign": {"agree": 3, "disagree": 0}, "on_each_pair's_order": {"agree": 3, "disagree": 0}, "mean_difference": 0.03, "mean_absolute_difference_as_percent_of_the_mean_size": 0.9, "mean_absolute_difference_in_changes_between_members_as_percent_of_their_mean_size": 2.8}, "PBEsol against r²SCAN+rVV10": {"on_each_member's_sign": {"agree": 3, "disagree": 0}, "on_each_pair's_order": {"agree": 3, "disagree": 0}, "mean_difference": -0.413, "mean_absolute_difference_as_percent_of_the_mean_size": 12.0, "mean_absolute_difference_in_changes_between_members_as_percent_of_their_mean_size": 11.9}, "LDA against r²SCAN+rVV10": {"on_each_member's_sign": {"agree": 3, "disagree": 0}, "on_each_pair's_order": {"agree": 3, "disagree": 0}, "mean_difference": -0.43, "mean_absolute_difference_as_percent_of_the_mean_size": 12.5, "mean_absolute_difference_in_changes_between_members_as_percent_of_their_mean_size": 8.5}, "HSE06 against r²SCAN+rVV10": {"on_each_member's_sign": {"agree": 3, "disagree": 0}, "on_each_pair's_order": {"agree": 3, "disagree": 0}, "mean_difference": 1.08, "mean_absolute_difference_as_percent_of_the_mean_size": 31.4, "mean_absolute_difference_in_changes_between_members_as_percent_of_their_mean_size": 5.6}}}, {"quantity": "the barrier to uniform reversal by the tetragonal structure, in meV per formula unit", "methods_and_checks": ["DFT, from structures that the learned potential PET-MAD proposed. Each semilocal functional has its own relaxations, and any other method is a single point on those of r²SCAN+rVV10. A barrier is its top over the starting state, so it leaves out the larger climb from any lower structure on the way. Barriers have no measured values. The nearest checks against measurements follow, for r²SCAN+rVV10. The steepest slope of a uniform reversal's energy against its polarisation, on the route where it's least, against the coercive fields along c of (111) HfO2 films with Ce, Y or Zr: 7.7 times as large on 5 values (mark 50%). This missed our marks. Films switch by nuclei and moving walls."], "members": [{"member": "n = 0 (Hf16Zr16O64)", "r²SCAN+rVV10": 62.2, "r²SCAN": 61.1, "PBEsol": 59.2, "LDA": 56.9, "HSE06": 59.4}, {"member": "n = 1 (Hf15Zr15MgWO64)", "r²SCAN+rVV10": 54.3, "r²SCAN": 51.2, "PBEsol": 51.7, "LDA": 50.4, "HSE06": 49.6}, {"member": "n = 2 (Hf14Zr14Mg2W2O64)", "r²SCAN+rVV10": 44.9, "r²SCAN": 40.1, "PBEsol": 43.4, "LDA": 43.9, "HSE06": 37.3}], "agreement": {"margin": 2.0, "all methods": {"on_each_member's_sign": {"agree": 3, "disagree": 0}, "on_each_pair's_order": {"agree": 3, "disagree": 0}}, "r²SCAN against r²SCAN+rVV10": {"on_each_member's_sign": {"agree": 3, "disagree": 0}, "on_each_pair's_order": {"agree": 3, "disagree": 0}, "mean_difference": -3.0, "mean_absolute_difference_as_percent_of_the_mean_size": 5.6, "mean_absolute_difference_in_changes_between_members_as_percent_of_their_mean_size": 21.4}, "PBEsol against r²SCAN+rVV10": {"on_each_member's_sign": {"agree": 3, "disagree": 0}, "on_each_pair's_order": {"agree": 3, "disagree": 0}, "mean_difference": -2.37, "mean_absolute_difference_as_percent_of_the_mean_size": 4.4, "mean_absolute_difference_in_changes_between_members_as_percent_of_their_mean_size": 8.7}, "LDA against r²SCAN+rVV10": {"on_each_member's_sign": {"agree": 3, "disagree": 0}, "on_each_pair's_order": {"agree": 3, "disagree": 0}, "mean_difference": -3.4, "mean_absolute_difference_as_percent_of_the_mean_size": 6.3, "mean_absolute_difference_in_changes_between_members_as_percent_of_their_mean_size": 24.9}, "HSE06 against r²SCAN+rVV10": {"on_each_member's_sign": {"agree": 3, "disagree": 0}, "on_each_pair's_order": {"agree": 3, "disagree": 0}, "mean_difference": -5.03, "mean_absolute_difference_as_percent_of_the_mean_size": 9.4, "mean_absolute_difference_in_changes_between_members_as_percent_of_their_mean_size": 27.7}}}, {"quantity": "the barrier to uniform reversal across the cation planes, in meV per formula unit", "methods_and_checks": ["DFT, from structures that the learned potential PET-MAD proposed. Each semilocal functional has its own relaxations, and any other method is a single point on those of r²SCAN+rVV10. A barrier is its top over the starting state, so it leaves out the larger climb from any lower structure on the way. Barriers have no measured values. The nearest checks against measurements follow, for r²SCAN+rVV10. The steepest slope of a uniform reversal's energy against its polarisation, on the route where it's least, against the coercive fields along c of (111) HfO2 films with Ce, Y or Zr: 7.7 times as large on 5 values (mark 50%). This missed our marks. Films switch by nuclei and moving walls."], "members": [{"member": "n = 0 (Hf16Zr16O64)", "r²SCAN+rVV10": 148.2, "r²SCAN": 161.8, "PBEsol": 152.4, "LDA": 148.3, "HSE06": 181.5}, {"member": "n = 1 (Hf15Zr15MgWO64)", "r²SCAN+rVV10": 146.5, "r²SCAN": 159.5, "PBEsol": 149.5, "LDA": 145.6, "HSE06": 177.8}, {"member": "n = 2 (Hf14Zr14Mg2W2O64)", "r²SCAN+rVV10": 134.5, "r²SCAN": 146.6, "PBEsol": 137.1, "LDA": 134.2, "HSE06": 163.2}], "agreement": {"margin": 2.0, "all methods": {"on_each_member's_sign": {"agree": 3, "disagree": 0}, "on_each_pair's_order": {"agree": 2, "disagree": 0, "too_close_to_tell": 1}}, "r²SCAN against r²SCAN+rVV10": {"on_each_member's_sign": {"agree": 3, "disagree": 0}, "on_each_pair's_order": {"agree": 2, "disagree": 0, "too_close_to_tell": 1}, "mean_difference": 12.9, "mean_absolute_difference_as_percent_of_the_mean_size": 9.0, "mean_absolute_difference_in_changes_between_members_as_percent_of_their_mean_size": 10.9}, "PBEsol against r²SCAN+rVV10": {"on_each_member's_sign": {"agree": 3, "disagree": 0}, "on_each_pair's_order": {"agree": 2, "disagree": 0, "too_close_to_tell": 1}, "mean_difference": 3.27, "mean_absolute_difference_as_percent_of_the_mean_size": 2.3, "mean_absolute_difference_in_changes_between_members_as_percent_of_their_mean_size": 11.7}, "LDA against r²SCAN+rVV10": {"on_each_member's_sign": {"agree": 3, "disagree": 0}, "on_each_pair's_order": {"agree": 2, "disagree": 0, "too_close_to_tell": 1}, "mean_difference": -0.367, "mean_absolute_difference_as_percent_of_the_mean_size": 0.3, "mean_absolute_difference_in_changes_between_members_as_percent_of_their_mean_size": 7.3}, "HSE06 against r²SCAN+rVV10": {"on_each_member's_sign": {"agree": 3, "disagree": 0}, "on_each_pair's_order": {"agree": 2, "disagree": 0, "too_close_to_tell": 1}, "mean_difference": 31.1, "mean_absolute_difference_as_percent_of_the_mean_size": 21.7, "mean_absolute_difference_in_changes_between_members_as_percent_of_their_mean_size": 33.6}}}, {"quantity": "the barrier on the lowest free path found, in meV per formula unit", "methods_and_checks": ["DFT, from structures that the learned potential PET-MAD proposed. Each semilocal functional has its own relaxations, and any other method is a single point on those of r²SCAN+rVV10. A barrier is its top over the starting state, so it leaves out the larger climb from any lower structure on the way. On a free path the rows of atoms needn't reverse in step, so its barrier depends on the cell's size. The main method is r²SCAN+rVV10. The other methods have only the saddle that is highest in the main one. Barriers have no measured values. The nearest checks against measurements follow, for r²SCAN+rVV10. The steepest slope of a uniform reversal's energy against its polarisation, on the route where it's least, against the coercive fields along c of (111) HfO2 films with Ce, Y or Zr: 7.7 times as large on 5 values (mark 50%). This missed our marks. Films switch by nuclei and moving walls."], "members": [{"member": "n = 0 (Hf16Zr16O64)", "r²SCAN+rVV10": 56.8, "r²SCAN": 61.4, "PBEsol": 56.3, "LDA": 55.9}, {"member": "n = 1 (Hf15Zr15MgWO64)", "note": "Its own record lists a doubt. In LDA no saddle was found near the free path's top, so it has no value there.", "r²SCAN+rVV10": 40.7, "r²SCAN": 41.1, "PBEsol": 39.7}, {"member": "n = 2 (Hf14Zr14Mg2W2O64)", "r²SCAN+rVV10": 35.6, "r²SCAN": 29.1, "PBEsol": 34.5, "LDA": 36.7, "HSE06": 26.1}]}, {"quantity": "the polarisation that reverses by the tetragonal structure, in μC/cm²", "methods_and_checks": ["DFT, from structures that the learned potential PET-MAD proposed. Each semilocal functional has its own relaxations, and any other method is a single point on those of r²SCAN+rVV10. The nearest checks against measurements follow, for r²SCAN+rVV10. The polarisation by the tetragonal route, against spontaneous ones inferred from Y-doped HfO2 films: 12% off on 3 values (mark 20%). This met our marks. That polarisation, against √3 times the remanent one of (111) HfO2 films with Ce, Y or Zr: 2.1 times as large on 5 values (mark 20%); the changes are 46% off; 2 of 2 go the right way. This missed our marks. A remanent value counts only the part of a film that is polar and switches."], "members": [{"member": "n = 0 (Hf16Zr16O64)", "r²SCAN+rVV10": 53.8, "r²SCAN": 52.0, "PBEsol": 54.5, "LDA": 56.7}, {"member": "n = 1 (Hf15Zr15MgWO64)", "r²SCAN+rVV10": 53.2, "r²SCAN": 50.7, "PBEsol": 53.7, "LDA": 56.2}, {"member": "n = 2 (Hf14Zr14Mg2W2O64)", "r²SCAN+rVV10": 53.1, "r²SCAN": 50.4, "PBEsol": 53.5, "LDA": 56.2}], "agreement": {"margin": 0.3, "all methods": {"on_each_member's_sign": {"agree": 3, "disagree": 0}, "on_each_pair's_order": {"agree": 2, "disagree": 0, "too_close_to_tell": 1}}, "r²SCAN against r²SCAN+rVV10": {"on_each_member's_sign": {"agree": 3, "disagree": 0}, "on_each_pair's_order": {"agree": 2, "disagree": 0, "too_close_to_tell": 1}, "mean_difference": -2.33, "mean_absolute_difference_as_percent_of_the_mean_size": 4.4, "mean_absolute_difference_in_changes_between_members_as_percent_of_their_mean_size": 128.6}, "PBEsol against r²SCAN+rVV10": {"on_each_member's_sign": {"agree": 3, "disagree": 0}, "on_each_pair's_order": {"agree": 2, "disagree": 0, "too_close_to_tell": 1}, "mean_difference": 0.533, "mean_absolute_difference_as_percent_of_the_mean_size": 1.0, "mean_absolute_difference_in_changes_between_members_as_percent_of_their_mean_size": 42.9}, "LDA against r²SCAN+rVV10": {"on_each_member's_sign": {"agree": 3, "disagree": 0}, "on_each_pair's_order": {"agree": 2, "disagree": 0, "too_close_to_tell": 1}, "mean_difference": 3.0, "mean_absolute_difference_as_percent_of_the_mean_size": 5.6, "mean_absolute_difference_in_changes_between_members_as_percent_of_their_mean_size": 28.6}}}, {"quantity": "the polarisation that reverses across the cation planes, in μC/cm²", "methods_and_checks": ["DFT, from structures that the learned potential PET-MAD proposed. Each semilocal functional has its own relaxations, and any other method is a single point on those of r²SCAN+rVV10. The nearest checks against measurements follow, for r²SCAN+rVV10. The polarisation by the tetragonal route, against spontaneous ones inferred from Y-doped HfO2 films: 12% off on 3 values (mark 20%). This met our marks. That polarisation, against √3 times the remanent one of (111) HfO2 films with Ce, Y or Zr: 2.1 times as large on 5 values (mark 20%); the changes are 46% off; 2 of 2 go the right way. This missed our marks. A remanent value counts only the part of a film that is polar and switches."], "members": [{"member": "n = 0 (Hf16Zr16O64)", "r²SCAN+rVV10": 67.3, "r²SCAN": 68.5, "PBEsol": 67.0, "LDA": 66.7}, {"member": "n = 1 (Hf15Zr15MgWO64)", "r²SCAN+rVV10": 68.5, "r²SCAN": 70.3, "PBEsol": 68.3, "LDA": 67.7}, {"member": "n = 2 (Hf14Zr14Mg2W2O64)", "r²SCAN+rVV10": 68.8, "r²SCAN": 70.8, "PBEsol": 68.6, "LDA": 68.1}], "agreement": {"margin": 0.3, "all methods": {"on_each_member's_sign": {"agree": 3, "disagree": 0}, "on_each_pair's_order": {"agree": 2, "disagree": 0, "too_close_to_tell": 1}}, "r²SCAN against r²SCAN+rVV10": {"on_each_member's_sign": {"agree": 3, "disagree": 0}, "on_each_pair's_order": {"agree": 2, "disagree": 0, "too_close_to_tell": 1}, "mean_difference": 1.67, "mean_absolute_difference_as_percent_of_the_mean_size": 2.4, "mean_absolute_difference_in_changes_between_members_as_percent_of_their_mean_size": 53.3}, "PBEsol against r²SCAN+rVV10": {"on_each_member's_sign": {"agree": 3, "disagree": 0}, "on_each_pair's_order": {"agree": 2, "disagree": 0, "too_close_to_tell": 1}, "mean_difference": -0.233, "mean_absolute_difference_as_percent_of_the_mean_size": 0.3, "mean_absolute_difference_in_changes_between_members_as_percent_of_their_mean_size": 6.7}, "LDA against r²SCAN+rVV10": {"on_each_member's_sign": {"agree": 3, "disagree": 0}, "on_each_pair's_order": {"agree": 2, "disagree": 0, "too_close_to_tell": 1}, "mean_difference": -0.7, "mean_absolute_difference_as_percent_of_the_mean_size": 1.0, "mean_absolute_difference_in_changes_between_members_as_percent_of_their_mean_size": 13.3}}}]}